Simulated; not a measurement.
{"formula": "CrP2S7", "space_group": "C2", "property": "one free layer's structure and bands, and the energy to peel it off the crystal", "method": {"name": "r²SCAN+rVV10", "program": "dft", "known_error": "Layers with moments or a Hubbard U are all but untested against measurement, and in our tests of r²SCAN+rVV10 on others its exfoliation energies lay within the wide scatter of measurements for three crystals and 35% under the one measurement for a fourth, and of gapless layers only graphene has been compared, whose work function it put 0.3 eV too low."}, "notes": ["The layer's values leave out spin–orbit coupling.", "The free layer keeps the order of spins that it has within the crystal, and no other was tried.", "r²SCAN can give a metal moments that the real one lacks, so the layer's may be false, and so may the bands that it has with them.", "The shortest contact between the crystal's layers is S–S.", "The layer was relaxed with about 14 Å of vacuum between its images, keeping its symmetry, and wasn't tested for distortions or unstable vibrations. Its cell is converged to about 0.3% by its stress, with any steps made between relaxations in fixed cells.", "The space group and the ground state are the bulk crystal's, as are the sizes of the errors in the later notes, though their warnings about the method hold for the layer too.", "The remaining notes are on the crystal's structure and ground state.", "Without a U, r²SCAN+rVV10 can turn an insulating sulfide or selenide with moments into a metal, as r²SCAN did GaV₄S₈ in our tests, though most such metals had no gap in HSE06 either.", "r²SCAN+rVV10 can give a metal moments that are too large, or that the real one lacks, and can choose the wrong order."], "caution": "Some of these results are doubtful; see the notes after them.", "values": {"exfoliation_energy_meV_per_Å2": 10.6, "exfoliation_energy_meV_per_atom": 42, "exfoliation_energy_from_a_better_stacking_meV_per_Å2": 12.7, "layer_band_gap_eV": 0.0, "layer_states_at_fermi_level_per_eV_per_atom": 0.32, "layer_gap_of_one_spin_eV": 2.26, "layer_work_function_eV": 6.37, "layer_magnetic_order": "ferromagnetic", "layer_net_moment_μB_per_formula_unit": 2.0, "layer_thickness_between_outermost_nuclei_Å": 3.51, "layer_strain_when_freed_percent": 0.0, "layer_spacing_in_the_crystal_Å": 6.16, "shortest_contact_between_layers_Å": 3.48}, "structure": {"free_layer": {"layer_group_in_its_standard_setting": "c211", "cell": {"a": 6.298, "b": 6.298, "gamma": 94.84}, "columns": ["element", "x", "y", "height_Å", "moment_within_its_sphere_μB"], "atoms": [["Cr", 0.9986, 0.0014, 0.0, 2.41], ["P", 0.1698, 0.4551, -0.502, 0.01], ["P", 0.5449, 0.8302, 0.502, 0.01], ["S", 0.1673, 0.2023, -1.757, -0.06], ["S", 0.0582, 0.7058, -1.438, -0.06], ["S", 0.6611, 0.001, -1.096, -0.09], ["S", 0.4973, 0.5027, 0.0, -0.02], ["S", 0.999, 0.3389, 1.096, -0.09], ["S", 0.2942, 0.9418, 1.438, -0.06], ["S", 0.7977, 0.8327, 1.757, -0.06]], "relaxed_in": "r²SCAN+rVV10"}, "bulk_crystal": {"cell": {"a": 8.523, "b": 9.275, "c": 6.214, "beta": 97.82}, "sites": [["Cr", "2a", 0, 0, 0], ["P", "4c", 0.1953, 0.6408, 0.0801], ["S", "2a", 0, 0.5004, 0], ["S", "4c", 0.1419, 0.8216, 0.2335], ["S", "4c", 0.1575, 0.0146, 0.7165], ["S", "4c", 0.1867, 0.1679, 0.1796]], "relaxed_in": "r²SCAN+rVV10", "starting_structure": "a calculated one from the Materials Project"}}, "ground_state": {"method": "r²SCAN+rVV10", "program": "dft", "energy_above_hull_meV_per_atom": 80, "magnetic_order": "ferromagnetic"}, "notes_on_the_results": {"notes": ["By an estimate from runs of rigid layers, the crystal would gain 2.1 meV/Å² by sliding its layers to another stacking.", "The layer is a half-metal, whose Fermi level lies in the gap of one spin."]}, "run_times": {"this_property": ["r²SCAN+rVV10 single point, 9 runs (10 atoms, spin-polarised): from 24 s (81 k-points, cell with vacuum) to 1.8 min (891 k-points) on 16 vCPUs (AMD EPYC), summing to 9.1 min.", "r²SCAN+rVV10 relaxation in a fixed cell, 3 runs (10 atoms, 81 k-points, spin-polarised, cell with vacuum): from 26 s to 56 s (both of those: 5 steps) on 16 vCPUs (AMD EPYC), summing to 1.9 min.", "r²SCAN+rVV10 single point with band energies, 2 runs (10 atoms, 81 k-points, spin-polarised, cell with vacuum): 31 s (bands at 28 k-points) and 51 s (bands at 116 k-points) on 16 vCPUs (AMD EPYC).", "Together these used 3.3 vCPU-hours."]}}